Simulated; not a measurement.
{"formula": "K2PtCl4", "space_group": "P4/mmm", "property": "barrier to an ion's migration", "of": {"ion": "Cl", "charge": -1, "mechanism": "interstitial", "path": "the easiest"}, "method": {"name": "r²SCAN+rVV10 in a supercell, on paths from nudged elastic bands in the learned potential PET-OMat", "program": "The DFT code, with UPET 0.3.1 and ASE 3.30 for the paths", "known_error": "For insulators' own interstitials we have compared only four barriers with measurements, and plain r²SCAN was 0.2 to 0.4 eV too low for F in three fluorites, and 0.06 for Ag in AgBr."}, "notes": ["The barrier is the least energy, above the lowest form of one isolated interstitial, at which the hops that were found join into an endless path. The energy to make the interstitial, its binding to other defects, and zero-point motion are left out.", "Each energy has its own size correction, for the strain between the defect and its periodic copies, which the potential finds in a cell of 224 atoms.", "Within one search, any second potential only recalculates the energies, with no atom moved, and its figures aren't given here.", "The search follows a limited number of forms and hops, and can miss a lower path.", "Fixed settings of the search for hops, unless a run says otherwise: BFGS relaxes the defect's forms to 0.015 eV/Å or for 150 steps, whichever comes first. Each hop is first relaxed halfway along, in up to 5 of the roomiest ways past the atoms in between. Only hops that may bear on a barrier, and a few more, get a band, by one of those ways. Another way gets one only if its middle lies below that band's top, so a lower way can be missed. A band starts with 5 to 9 images between its ends, and has springs of 1 eV/Å² and the improved tangent. FIRE moves it to 0.3 eV/Å or for 25 steps, and then, with its top image climbing and looser limits for the others, to 0.04 eV/Å or for 80 steps. A band that passes a resting place is split there. A top image that hasn't settled is then moved on its own, by BFGS. A hop is given up if its ends relax to other places, if over 0.12 eV/Å is left on its top image, or if an atom jumps over 2.2 Å between images. In a larger cell BFGS relaxes each form and saddle to 0.01 eV/Å or for 110 steps, with a saddle kept from moving along its unstable mode, or along its band if none is found. It counts as lost there if its fastest atom's distance to one of its 4 nearest neighbours changes by over 0.3 Å. Any band still running 120 minutes into the search is stopped, and so is any relaxation at 180 minutes.", "Fixed settings of the denser bands in PET-OMat: up to 12 hops that still have no saddle, and may decide the easiest path or the barrier that was asked for, get such bands from two starts, and keep the lower. Those have 7 to 35 images between their ends, whatever number the run has set, and springs of 5 eV/Å². FIRE moves them whole for up to 250 steps, and only then do their top images climb, by BFGS. They are given up 220 minutes into the search, and in this potential the search's other two limits on time are 180 minutes longer than usual.", "Fixed settings of DFT's correction of a hop: it takes up to 10 quasi-Newton steps, which start from the potential's force constants and move no atom over 0.2 Å. They end once the next is predicted to change the energy by under 0.02 eV, or 0.06 after the last that is allowed, and that change is added. A saddle whose first forces reach 0.15 eV/Å (rms) is also tested by a step off it, if any step is left.", "The values leave out spin–orbit coupling.", "The remaining notes are on the crystal's structure and ground state.", "In our tests on compounds of Rh, Ir, Pd, Pt or Au with oxygen or a halogen, the gap in r²SCAN+rVV10 was typically 30 to 50% narrower than HSE06's, which may itself be too wide.", "With spin–orbit coupling a gap in r²SCAN+rVV10 is usually too narrow, so it needn't be nearer the real one than the gap without."], "caution": "Some of these results are doubtful; see the notes after them.", "structure": {"cell": {"a": 6.958, "c": 4.045}, "sites": [["K", "2e", 0, 0.5, 0.5], ["Pt", "1a", 0, 0, 0], ["Cl", "4j", 0.2351, 0.2351, 0]], "relaxed_in": "r²SCAN+rVV10", "starting_structure": "a measured one from the Crystallography Open Database"}, "values": {"barrier_eV": 0.94, "path_crosses_the_crystal": "along c", "hops_calculated_in_DFT": [{"between": "form A and form A", "length_Å": 4.04, "direction": "along c", "saddle_above_the_lowest_form_eV": 0.94}], "neighbours_of_the_moving_ion": {"at_the_limiting_saddle": "8 K at 3.94 to 4.00 Å and 4 Cl at 2.86 Å", "nearest_other_atom_there": "Cl at 4.74 Å", "nearest_K_there_had_they_not_moved": "4.00 to 4.05 Å"}, "size_correction_in_the_barrier_eV": -0.08, "by_the_learned_potential_alone": {"barrier_eV": 0.73, "energies_along_the_limiting_hop_without_size_correction_eV": [0.0, 0.12, 0.4, 0.67, 0.81, 0.7, 0.43, 0.14, 0.0], "limiting_hop_bows_by_Å": 0.0}}, "ground_state": {"method": "r²SCAN+rVV10", "program": "dft", "energy_above_hull_meV_per_atom": 16, "magnetic_order": "none"}, "notes_on_the_results": {"notes": ["The supercell has 56 atoms and repeats every 12.7 Å, with the crystal's lattice held. The interstitial is made by adding Cl⁻, against a uniform background charge, so no polaron goes with it. PET-MAD was tried first, but didn't reach the saddle of a hop that might decide the barrier.", "The potential's own figures, the hops' lengths, the neighbours at the saddle and the size corrections come from structures that the learned potential PET-OMat relaxed and DFT didn't. The potential was trained on PBE, and has no notion of charge.", "As the potential relaxes it, without DFT, the interstitial can rest in several forms. Form A is at (0.50, 0.50, 0.50), with 4 K at 3.14 Å and 8 Cl at 3.45 Å. Form B, which is 0.24 eV higher, is at (0.00, 0.00, 0.50), with 2 Pt at 2.47 Å, 4 K at 3.32 Å and 8 Cl at 3.33 Å.", "For the interstitial and the saddle, DFT's energy is that of a structure which the potential relaxed and DFT didn't, since DFT's forces on it were already small.", "On the potential's interstitial and saddle, r²SCAN+rVV10 found forces of 0.06 eV/Å (rms), for which the change from relaxing, under 0.02 eV, was only estimated.", "Of 7 candidate hops, the potential has a finished band for 5. With no correction for the cell's size, it has the limiting hop's top at 0.81 eV. The lowest hops that this calculation left to the potential are one from form A to form B, in which 2 atoms move together, by 3.30 and 3.07 Å, with its top at 1.49 eV; one from form A to form B, of 4.92 Å along ⟨110⟩, at 1.68 eV. Those with no finished band include one from form B to form B, in which 2 atoms move, by 3.08 and 3.07 Å, whose roughly relaxed middle lies at 1.60 eV.", "No barrier is given for all three directions, since DFT didn't settle the saddle in 10 steps from the learned potential's structure."]}, "run_times": {"this_property": ["The learned potential PET-MAD, relaxations and nudged elastic bands for an interstitial's hops, then single points of the smaller cell in PET-OMat (57 atoms, at least 4 paths, minima and saddles relaxed again with 225 atoms): 33 min on 16 vCPUs (AMD EPYC).", "The learned potential PET-OMat, relaxations and nudged elastic bands for an interstitial's hops, then single points of the smaller cell in PET-MAD (57 atoms, at least 5 paths, minima and saddles relaxed again with 225 atoms): 31 min on 16 vCPUs (AMD EPYC).", "The learned potential PET-OMat, finite-difference Hessian to precondition DFT's steps, 2 runs (57 atoms): 28 to 31 s each on 4 vCPUs (AMD EPYC).", "r²SCAN+rVV10 single point, 2 runs (57 atoms, 1 k-point, charged cell): 26 to 27 s each on 4 vCPUs (AMD EPYC).", "Together these used 17 vCPU-hours."]}}